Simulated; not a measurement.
{"formula": "MoMnCo6", "space_group": "Pmm2", "property": "plasma frequency and Fermi velocity", "method": {"name": "r²SCAN", "program": "The DFT code and BoltzTraP2 26.3.1", "known_error": "In our tests on 28 metals, its plasma frequencies missed the measured ones by 13% in the median and were mostly too high, most of all in the magnets Fe and FeSn, at 1.7 and 2.6 times the measured."}, "notes": ["BoltzTraP2 interpolated the bands from 476 irreducible k-points. The sums over the Fermi surface are at 300 K, without spin–orbit coupling. The plasma frequency is Drude's, unscreened. All electrons are taken to have one mean free path λ, which isn't calculated. Correlations that make electrons heavier are left out.", "These are the figures of the magnetic order that is given, and can change much with that order.", "The remaining notes are on the crystal's structure and ground state.", "r²SCAN puts the magnetic metals Cr, Fe and Co too low in energy beside many of their compounds, so one that has been made can seem unstable, most of all where that element is among its competing phases.", "r²SCAN can give a metal moments that are too large, or that the real one lacks, and can choose the wrong order."], "caution": "The crystal's structure or ground state is in some doubt; see the notes after the results.", "structure": {"cell": {"a": 4.106, "b": 5.024, "c": 4.477}, "sites": [["Mo", "1a", 0, 0, 0], ["Mn", "1d", 0.5, 0.5, 0.2787], ["Co", "1b", 0, 0.5, 0.9731], ["Co", "1c", 0.5, 0, 0.3362], ["Co", "2g", 0, 0.2557, 0.4965], ["Co", "2h", 0.5, 0.2485, 0.7938]], "relaxed_in": "r²SCAN", "starting_structure": "a calculated one from the Alexandria database"}, "values": {"plasma_frequency_eV": 2.35, "rms_fermi_velocity_1e5_m_per_s": 1.69, "resistivity_times_mean_free_path_1e-16_ohm_m2": 16.8, "lowest_plasma_frequency_eV": 1.8, "highest_plasma_frequency_eV": 2.93, "resistivity_times_mean_free_path_along_best_axis_1e-16_ohm_m2": 10.7, "resistivity_times_mean_free_path_along_worst_axis_1e-16_ohm_m2": 31.6}, "ground_state": {"method": "r²SCAN", "program": "dft", "energy_above_hull_meV_per_atom": 185, "magnetic_order": "antiferromagnetic"}, "notes_on_the_results": {"notes": ["The plasma frequency is 2.93 eV along b, 2.17 along a and 1.80 along c, with a root mean square of 2.35. On their own k-mesh, these sums have 0.85 states per eV and atom at the Fermi level.", "The resistivity times λ is 10.7 × 10⁻¹⁶ Ω m² along b, 18.5 along a and 31.6 along c, with a harmonic mean of 16.8.", "The remaining notes are on the crystal's structure and ground state.", "Against the structure on which the magnetic orders were first compared, the lowest one's relaxation strains the crystal by up to 2.5% and shifts atoms by up to 0.10 Å."]}, "run_times": {"this_property": ["r²SCAN single point with band energies, 6 runs (16 atoms, 480 k-points, spin-polarised): from 42 s (bands at 80 k-points) to 1.9 min (bands at 320 k-points) on 16 vCPUs, summing to 8.9 min.", "BoltzTraP2, band interpolation and Boltzmann transport, 3 runs (16 atoms): from 5 s (22 bands, 80 irreducible k-points) to 6 s (24 bands, 476 irreducible k-points) on 4 vCPUs (Intel Xeon), summing to 16 s.", "Together these used 2.4 vCPU-hours."]}}